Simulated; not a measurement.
{"formula": "CsCuRhCl6", "space_group": "C2", "property": "effective masses", "method": {"name": "r²SCAN+rVV10 without spin–orbit coupling or phonons, as the bare bands' conductivity masses, averaged over each edge's carriers at 300 K", "program": "The DFT code and BoltzTraP2 26.3.1"}, "notes": ["A carrier's mass is the harmonic mean over directions.", "The distance to the next band is the least at one k-point, among the states within 0.1 eV of the edge.", "A density-of-states mass is that of one band with both spins which would hold as many carriers.", "The moments are held in their order, which a real crystal may have lost at 300 K. Another order, even of nearly the same energy, can halve or double a heavy mass.", "Values are capped at 50 mₑ. A heavier mass is only rough, and the interpolation's noise can make it far too light.", "Coordinates of k are in the reciprocal axes of the conventional cell.", "The remaining notes are on the crystal's structure and ground state.", "r²SCAN binds monovalent Cu in halides too weakly against divalent Cu and the metal, by 0.3 to 0.5 eV for each Cu atom in our tests against measurement. So it makes the real CuCl, CuBr and CuI unstable, and halides with less Cu too stable.", "Without a U, the gap in r²SCAN+rVV10 of a compound with moments on an open d shell can be several times too narrow.", "r²SCAN+rVV10 can choose the wrong magnetic order, or give one to a crystal that really has none."], "caution": "Some of these results are doubtful; see the notes after them.", "values": {"electron_mass_mₑ": 18, "electron_masses_by_direction_mₑ": {"at 7° from [101]": 11, "along b": 15, "at 19° from [10−1]": "over 50"}, "electron_density_of_states_mass_mₑ": 10, "effective_density_of_conduction_states_at_300_K_per_cm3": 8.3e+20, "conduction_bottom_at": "near k = (0, 0.67, 0.5)", "distance_to_the_next_conduction_band_of_its_spin_eV": 1.3, "distance_to_the_conduction_bottom_of_the_other_spin_eV": 1.34, "hole_mass_mₑ": 15, "hole_masses_by_direction_mₑ": {"at 2° from the normal to the bc plane": 12, "along b": 12, "at 2° from c": 34}, "hole_density_of_states_mass_mₑ": 6.8, "effective_density_of_valence_states_at_300_K_per_cm3": 4.4e+20, "valence_top_at": "zone-boundary point k = (0, 1, 0.5)", "distance_to_the_next_valence_band_of_its_spin_eV": 0.13, "distance_to_the_valence_top_of_the_other_spin_eV": 0.16}, "structure": {"cell": {"a": 6.325, "b": 10.374, "c": 7.812, "beta": 92.05}, "sites": [["Cs", "2a", 0, 0, 0], ["Cu", "2b", 0, 0.6919, 0.5], ["Rh", "2b", 0, 0.358, 0.5], ["Cl", "4c", 0.1324, 0.5277, 0.6743], ["Cl", "4c", 0.1557, 0.2083, 0.6878], ["Cl", "4c", 0.1888, 0.8486, 0.6525]], "relaxed_in": "r²SCAN+rVV10", "starting_structure": "a calculated one from the Alexandria database"}, "ground_state": {"method": "r²SCAN+rVV10", "program": "dft", "energy_above_hull_meV_per_atom": 61, "magnetic_order": "ferromagnetic", "kind_of_order_is_decided_in_this_method": false}, "notes_on_the_results": {"notes": ["The conduction band comes within 0.02 eV of its bottom at the zone-boundary point k = (0, 1, 0.5) too.", "Electrons, whose edge lies at a point near k = (0, 0.67, 0.5): 11.4 mₑ at 7° from [101], 14.9 along b and 79 at 19° from [10−1], with a harmonic mean of 17.9. Their band comes within 0.02 eV of that edge at the zone-boundary point k = (0, 1, 0.5), where the gap counts as direct. Their density-of-states mass, that of one band with both spins which would hold as many carriers as all their valleys do, is 10.3 mₑ. At the edge's own wavevector, the next band of its spin lies 1.50 eV higher. Among the states within 0.1 eV of the edge, that vertical distance falls to about 1.30 eV. The other spin's edge lies about 1.34 eV higher.", "The gap of these bands, 0.66 eV, is well under HSE06's, 2.42, but HSE06 can overstate the gaps of such compounds, so either may be the nearer.", "The remaining notes are on the crystal's structure and ground state.", "The crystal's relaxation began in space group P312 with 9 atoms in the primitive cell, and didn't keep that symmetry.", "The magnetic order is undecided, since the lowest states are too close to rank with confidence."], "on_the_method": {"known_error": "We have no test on magnets or on bands as narrow as its electrons' and holes', whose masses depend strongly on the functional, and whose real carriers often hop as small polarons."}}, "run_times": {"this_property": ["r²SCAN+rVV10 single point with band energies, 5 runs (9 atoms, 144 k-points, spin-polarised): from 20 s (bands at 1 k-point) to 63 s (bands at 320 k-points) on 16 vCPUs, summing to 3.2 min.", "BoltzTraP2, band interpolation and Boltzmann transport (9 atoms, 7 bands, 276 irreducible k-points): 6 s on 4 vCPUs (AMD EPYC).", "Together these used 52 vCPU-minutes."]}}